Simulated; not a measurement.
{"formula": "YCdInS4", "space_group": "Imma", "property": "electric field gradients and quadrupole couplings", "method": {"name": "r²SCAN", "program": "dft", "known_error": "In our tests on 74 crystals, 83 quadrupole couplings of various elements lay typically 10% from the measured ones, and within 25% four times in five, though small ones can be far off."}, "notes": ["The gradients are for atoms at rest. Vzz is the tensor's principal value of largest size. A coupling is the size of eQVzz/h, for the isotope's tabulated quadrupole moment Q (Stone, IAEA, INDC(NDS)-0833, 2021). A site's number counts its element's sites in the structure's order.", "Spin–orbit coupling is left out, which can move the gradients at and beside In. In our tests it moved some heavy elements' by next to nothing, and Bi's in Bi₂Se₃ by over half.", "The remaining notes are on the crystal's structure and ground state.", "The gap in r²SCAN is typically 20 to 30% too narrow, by our tests."], "caution": "Some of these results are doubtful; see the notes after them.", "structure": {"cell": {"a": 7.812, "b": 7.873, "c": 11.12}, "sites": [["Y", "4a", 0, 0, 0], ["Cd", "4e", 0, 0.25, 0.6239], ["In", "4c", 0.25, 0.25, 0.25], ["S", "8h", 0, 0.0223, 0.2469], ["S", "8i", 0.2385, 0.25, 0.0109]], "relaxed_in": "r²SCAN", "starting_structure": "a calculated one from the Alexandria database"}, "values": {"sites": {"Y": {"Vzz_1e21_V_per_m2": 2.31, "asymmetry": 0.4}, "Cd": {"Vzz_1e21_V_per_m2": -0.176, "asymmetry": 0.82}, "In": {"Vzz_1e21_V_per_m2": -1.49, "asymmetry": 0.32, "Vzz_axis": "at 44° to its shortest bond (to S)", "isotope": "115In", "quadrupole_coupling_size_MHz": 27.9, "highest_NQR_line_MHz": 4.61}, "S1": {"Vzz_1e21_V_per_m2": -7.46, "asymmetry": 0.33, "isotope": "33S", "quadrupole_coupling_size_MHz": 12.5, "highest_NQR_line_MHz": 6.37}, "S2": {"Vzz_1e21_V_per_m2": 6.91, "asymmetry": 0.71, "isotope": "33S", "quadrupole_coupling_size_MHz": 11.6, "highest_NQR_line_MHz": 6.27}}}, "ground_state": {"method": "r²SCAN", "program": "dft", "energy_above_hull_meV_per_atom": 31, "magnetic_order": "none"}, "notes_on_the_results": {"notes": ["By Löwdin's projections, In's p orbital along the axis of Vzz holds 0.51 electrons, and the two across it 0.52 each on average. These counts move charge from anions to cations, so they compare only between sites with like neighbours, and to about 0.03 electron. In our tests an imbalance of under 0.2 electron followed the gradient poorly.", "Where the asymmetry is near 1, Vzz's sign and axis say little."]}, "run_times": {"this_property": ["r²SCAN single point with electric field gradients (14 atoms, 5×5×5 k-mesh): 23 s on 4 vCPUs (Intel Xeon).", "r²SCAN single point (14 atoms, 5×5×5 k-mesh): 32 s on 4 vCPUs (Intel Xeon).", "Together these used 3.7 vCPU-minutes."]}}